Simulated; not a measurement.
{"formula": "Ca4Nb2O9", "space_group": "P2_1/c", "property": "point defect", "of": {"defect": "Cl on O's site", "site": ["O", "4e", 0.1714, 0.1699, 0.5515]}, "method": {"name": "r²SCAN supercell at one k-point, searched from several starting structures in PBEsol, relaxed in VASP, given its energies by single points in our DFT code, corrected for its size, and set against HSE06's band edges", "program": "VASP 6.6.1 for the supercells' structures, with our DFT code for their energies, our DFT code for the band edges and the permittivity, and pydefect 0.10.1 for the correction", "known_error": "Twenty donors' levels were 0.15 eV from measured ones on average, but the seven deeper than 0.1 eV were 0.4 off and the worst 1.4; formation energies were 0.5 eV off for Schottky and Frenkel pairs, nearly all in halides, and a like calculation of neutral oxygen vacancies was 0.8 eV off. All those tests but the oxygen vacancies' had VASP's energies for the supercells, and not our DFT code's. The cells weren't relaxed again in our DFT code, which would usually change the energies only slightly. A capture's relaxation and emission peak are more sensitive to that."}, "notes": ["Charges from +1 to −1 were calculated, in a supercell of 120 atoms whose images lie 11.0 Å apart. There, at one mean-value k-point, away from Γ, VASP relaxed ten defect structures with PBEsol, and then, with r²SCAN, the best at each charge that the defect held. A relaxation stops, often at its first step in the second functional, once it is predicted to gain under 4 meV more in the first or 8 meV in the second, and that gain is counted. One that runs out of steps may have up to 50 meV left. The size correction (after Kumagai and Oba) uses a static permittivity of 21 to 51 by axis. Of three sites it is on the one that is lowest at a charge of +1, by 0.28 and 0.40 eV in PBEsol. Its other charges were started only there, and on another site its levels may differ. Of the nine sites that O has, only three were calculated.", "Only the nearest neighbours are listed, so longer bonds may be left out. In such a compound of Nb, HSE06's gap may be too wide as well as too narrow, and the levels' depths err with it. The edges' error also passes into the formation energies of charged states, and of those with a shallow or localised carrier.", "The remaining notes are on the crystal's structure and ground state.", "In a wide-gap oxide of Ti, V, Nb, Ta, Mo or W, the gap in r²SCAN is typically 0 to 15% below the measured edge of absorption, by our tests."], "caution": "Some of these results are doubtful; see the notes after them.", "structure": {"cell": {"a": 9.82, "b": 5.522, "c": 17.049, "beta": 123.98}, "sites": [["Ca", "2a", 0, 0, 0], ["Ca", "2d", 0.5, 0, 0.5], ["Ca", "4e", 0.0449, 0.0204, 0.3917], ["Ca", "4e", 0.2865, 0.5022, 0.7705], ["Ca", "4e", 0.3776, 0.0165, 0.0738], ["Nb", "4e", 0.1768, 0.5103, 0.3371], ["Nb", "4e", 0.3301, 0.5082, 0.1621], ["O", "4e", 0.0474, 0.7005, 0.7502], ["O", "4e", 0.1244, 0.616, 0.4246], ["O", "4e", 0.1714, 0.1699, 0.5515], ["O", "4e", 0.1995, 0.7019, 0.6291], ["O", "4e", 0.2232, 0.0926, 0.7342], ["O", "4e", 0.2636, 0.2096, 0.4026], ["O", "4e", 0.3798, 0.6778, 0.3989], ["O", "4e", 0.4435, 0.6183, 0.1066], ["O", "4e", 0.479, 0.2133, 0.2175]], "relaxed_in": "r²SCAN", "starting_structure": "a calculated one from the Materials Project"}, "values": {"host_band_gap_eV": 4.95, "stable_charges": [1, 0], "further_charges_may_be_stable": true, "transition_levels": [{"charges": "+1/0", "above_valence_band_eV": 4.39, "below_conduction_band_eV": 0.56, "kind": "electron localised at the defect"}], "formation_energy_with_fermi_level_at_valence_band_top_eV": {"+1": -2.34, "0": 2.05}, "formation_energy_with_fermi_level_in_mid_gap_eV": 0.13, "growth_for_these_energies": {"favours_the_defect": "most", "chemical_potentials_from_elements_at_0_K_eV": {"Cl": -3.14, "O": -4.42}, "in_equilibrium_with": ["solid CaO from the Materials Project", "solid Ca₄OCl₆ from the Materials Project", "solid CaNb₂O₄ from the Materials Project"]}, "unpaired_electrons": {"+1": 0, "0": 1}, "capture_of_a_carrier": {"charge_before": 0, "captures": "hole", "zero_phonon_line_eV": 4.39, "relaxation_energy_eV": 0.96, "mean_phonon_energy_meV": 76, "huang_rhys_factor": 12.6, "classical_barrier_to_nonradiative_capture_eV": 3.06, "emission_peak_if_radiative_eV": 3.43, "emission_width_at_300_K_eV": 0.67}}, "ground_state": {"method": "r²SCAN", "program": "our DFT code", "energy_above_hull_meV_per_atom": 0, "magnetic_order": "none"}, "notes_on_the_results": {"notes": ["Aligned by the mean electrostatic potential, HSE06's valence-band top lies 0.73 eV below r²SCAN's, and its conduction-band bottom 0.36 eV above r²SCAN's, whose gap is 3.86 eV with the supercell's settings. Unless it is said below, a deep level stays put while those edges move, so its depth changes by that edge's shift.", "The formation energies and levels are from single points in our DFT code with r²SCAN, at the same k-point, on the structures that VASP relaxed: the perfect cell's and the defect's at a charge of +1, and also as the trapped electron distorts it. The elements' energies are our DFT code's too, as the chemical potentials are. The structures, the spins, the orbitals that decide which states count and the relaxation that follows a capture are VASP's. So are r²SCAN's own gap and band edges above, and the energy by which the perfect crystal traps a carrier, which therefore compares only roughly with the energies here.", "At the level (+1/0) the electron is localised on a single Nb (one with 1 Cl and 5 O neighbours). Its energy is taken from the orbital that it fills, in the distorted cell with that orbital empty, since r²SCAN would spread it out, and moves with the conduction-band bottom from r²SCAN to HSE06. It isn't known whether the defect can turn negative, since no starting structure put a second electron into the first one's distortion.", "At a charge of +1, it has 4 Ca at 2.52 to 2.85 Å, 1 Nb at 2.52 Å and 4 O at 2.93 to 3.06 Å, where O had 1 Nb at 1.92 Å, 4 Ca at 2.30 to 2.98 Å and 4 O at 2.78 to 2.89 Å, and lies 0.3 Å off the site. At a charge of 0 the defect has the localised electron. 72% of its orbital is on one Nb, with 7% on one O nearby. The Nb's 5 bonds to O, of 1.88 to 2.06 Å, lengthen by between 0.00 and 0.13 Å, and its bond to Cl, of 2.52 Å, shortens by 0.05 Å.", "At a charge of 0 the defect can capture a hole from the valence-band top, which frees 4.39 eV. The atoms then move, by 1.9 amu^½ Å in mass-weighted distance, and give 0.96 eV to phonons, so the emission peaks at 3.43 eV. Of that relaxation, 0.31 eV is the correction for the cell's size, mostly for the ions' polarisation beyond it. The motion and its forces are only those within the cell. By the forces that set off that motion, the phonons' mean energy is 76 meV, and so the Huang–Rhys factor is 13. That makes the band 0.64 eV wide at half its height in the cold, and 0.67 eV at 300 K. The two states' parabolas cross 3.1 eV up, which is the classical barrier to capture without light. Any error in HSE06's gap passes into these energies. Stiff modes rule the phonons' mean energy, so the Huang–Rhys factor is a lower bound. The hole is taken from its band's edge, though by this method it first traps itself in this crystal, by 1.05 eV, which would lower the zero-phonon line by as much. In our tests in GaN, this method's emission peaks were 0.15 to 0.9 eV too low.", "At a charge of −1 the extra electrons spread widely from each of the search's usual starting structures that settled in PBEsol, whose conduction band lies too low. So four distorted starting structures were relaxed again at a k-point where that band lies 0.09 eV higher. None gave a settled structure with those electrons localised in the gap. A DX centre isn't ruled out.", "By this method an electron also traps itself in the perfect crystal, by 0.40 eV, so no more than the rest of its depth binds it to the defect.", "Cl₂ and O₂ are taken as no richer than at 1000 K and 1 bar, and all else is at 0 K. With the Fermi level less than 2.34 eV above the valence-band top its energy is below zero, so it would form until it had pushed the Fermi level back."]}, "run_times": {"this_property": ["Our DFT code, r²SCAN single point (60 atoms, 16 k-points): 16 s on 16 vCPUs (AMD EPYC).", "Our DFT code, r²SCAN single point, 3 runs (120 atoms, 1 k-point): from 62 s (charged cell) to 76 s on 4 vCPUs (Intel Xeon), summing to 3.5 min.", "Our DFT code, HSE06 single point with band energies (60 atoms, 8 k-points, bands at 4 k-points): 5.8 min on 32 vCPUs (AMD EPYC).", "Our DFT code, r²SCAN single point with band energies (60 atoms, 30 k-points, bands at 4 k-points): 19 s on 16 vCPUs (AMD EPYC).", "Our DFT code, r²SCAN single point with band energies (60 atoms, 30 k-points, bands at 12 k-points): 1.7 min on 4 vCPUs (Intel Xeon).", "Our DFT code, r²SCAN DFPT Γ-point phonons, permittivity and Born charges with their ground state (60 atoms, 16 k-points, further k-points of its own for the field's response): 6.7 min on 16 vCPUs (AMD EPYC).", "pydefect, finite-size charge corrections, 13 runs: 2 to 6 s each on 4 vCPUs (AMD EPYC), summing to 47 s.", "Its runs, timed or not, include those on the perfect crystal, and any on an element, but not those behind its hull of competing phases."]}}